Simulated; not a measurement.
{"formula": "SrLa2Mn2O7", "space_group": "I4/mmm", "property": "magnetocrystalline anisotropy and orbital moments", "method": {"name": "r²SCAN with spin–orbit coupling, by second variation with a local stand-in for r²SCAN's exchange–correlation kernel in the spins' response", "program": "dft", "known_error": "On 20 ferromagnetic metals in our tests, given their measured structures and orders, it had the measured easy direction for 15 and the anisotropy constant within a factor of two for 10, but another order can reverse its sign."}, "notes": ["These values belong to the calculated collinear order, which may well not be the real one, and another order would have others.", "The finest k-mesh has 2,304 points, with 94 empty bands and a smearing of 0.1 eV.", "An element's sites are numbered as they come in the structure.", "The remaining notes are on the crystal's structure and ground state.", "r²SCAN+U can choose the wrong magnetic order, or give one to a crystal that really has none."], "caution": "The crystal's structure or ground state is in some doubt; see the notes after the results.", "values": {"anisotropy_constant_MJ_per_m3": null}, "structure": {"cell": {"a": 3.895, "c": 20.612}, "sites": [["Sr", "2a", 0, 0, 0], ["La", "4e", 0, 0, 0.1808], ["Mn", "4e", 0, 0, 0.4044], ["O", "2b", 0, 0, 0.5], ["O", "4e", 0, 0, 0.2954], ["O", "8g", 0, 0.5, 0.1023]], "relaxed_in": "r²SCAN+U (U = 1.7 eV on Mn)", "starting_structure": "a guess, made by putting other elements into another crystal's structure, and relaxing or resizing it with learned potentials"}, "ground_state": {"method": "r²SCAN+U", "program": "dft", "energy_above_hull_meV_per_atom": 5, "magnetic_order": "ferromagnetic", "kind_of_order_is_decided_in_this_method": false}, "notes_on_the_results": {"notes": ["None of the figures below is given as a value, since it is an oxide or a halide that comes out as a metal, which is often false and then spoils the anisotropy.", "Spin–orbit coupling is added to the collinear state by second variation. In r²SCAN the spin moments within atomic spheres are Mn 3.35, O1 0.04, O3 0.04 μB. This calculation leaves out the U, so its moments and gap differ from the ground state's. The net spin moment gives μ₀M = 0.60 T.", "The easy axis comes out as c. Spins at right angles to it, along a, cost 0.074 meV per magnetic atom more, so K = 0.152 MJ/m³, to within about 0.004 from the k-points and their smearing.", "Orbital moments within atomic spheres, in second variation, with the spins along c and then along a, and positive where parallel to the atom's spin: Mn −0.013 and −0.010; O1 0.000 and 0.002 μB.", "The remaining notes are on the crystal's structure and ground state.", "The magnetic order is undecided, since the lowest states are too close to rank with confidence.", "The Mn ions lie on a symmetry axis and, by a rough count from the net moment, may have their d level partly filled, and no run started from a Jahn–Teller distortion that alternates from ion to ion. So r²SCAN+U could have missed a gap that needs such a distortion, or an order of the orbitals or charges.", "The crystal comes out as a metal with its U, which suits insulators: a U favours moments, and an order of charges or orbitals that would open a gap can be missed."]}, "run_times": {"this_property": ["r²SCAN single point with force-theorem magnetic anisotropy, 2 runs (12 atoms, 288 k-points, spin-polarised): 25 s and 84 s (2,304-point k-mesh for the non-self-consistent bands) on 16 vCPUs (AMD EPYC).", "pymatgen, Ewald sums of magnetic dipoles: 1 s on 4 vCPUs (AMD EPYC).", "Together these used 29 vCPU-minutes."]}}